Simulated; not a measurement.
{"formula": "Rb3V3O8", "space_group": "P-3m1", "property": "band gap", "method": {"name": "HSE06, without phonons or spin–orbit coupling", "program": "dft", "known_error": "In our tests on seven magnetic oxides of Ti or V, HSE06's gap was 0.9 to 2.2 eV wider than the measured one."}, "notes": ["Whether the gap is direct is judged in the zone of the magnetic cell, which is twice as large as the crystal's primitive cell and folds its bands.", "Excitations within a partly filled d shell can absorb light far below this gap.", "The remaining notes are on the crystal's structure and ground state.", "r²SCAN+U can choose the wrong magnetic order, or give one to a crystal that really has none."], "values": {"band_gap_eV": 2.84, "gap_type": "direct", "least_direct_gap_eV": 2.84, "sizes_of_the_largest_moments_within_atomic_spheres_μB": {"V": 1.53}}, "structure": {"cell": {"a": 5.727, "c": 7.773}, "sites": [["Rb", "1a", 0, 0, 0], ["Rb", "2d", "1/3", "2/3", 0.2869], ["V", "1b", 0, 0, 0.5], ["V", "2d", "1/3", "2/3", 0.7206], ["O", "2d", "1/3", "2/3", 0.9334], ["O", "6i", 0.1675, 0.8325, 0.6488]], "relaxed_in": "r²SCAN+U (U = 1 eV on V)", "starting_structure": "a guess, made by putting other elements into another crystal's structure, and relaxing or resizing it with learned potentials"}, "ground_state": {"method": "r²SCAN+U", "program": "dft", "energy_above_hull_meV_per_atom": 0, "band_gap_eV": 1.43, "magnetic_order": "antiferromagnetic"}, "run_times": {"this_property": ["HSE06 single point with band energies (28 atoms, 30 k-points, bands at 7 k-points, spin-polarised): 3.4 min on 16 vCPUs (Intel Xeon)."]}}